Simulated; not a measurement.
{"formula": "Ti4ZnInC2", "space_group": "P-6m2", "property": "electric field gradients and quadrupole couplings", "method": {"name": "r²SCAN", "program": "dft", "known_error": "In our tests on 74 crystals, 83 quadrupole couplings of various elements lay typically 10% from the measured ones, and within 25% four times in five, though small ones can be far off."}, "notes": ["The gradients are for atoms at rest. Vzz is the tensor's principal value of largest size. A coupling is the size of eQVzz/h, for the isotope's tabulated quadrupole moment Q (Stone, IAEA, INDC(NDS)-0833, 2021). A site's number counts its element's sites in the structure's order.", "Spin–orbit coupling is left out, which can move the gradients at and beside In. In our tests it moved some heavy elements' by next to nothing, and Bi's in Bi₂Se₃ by over half."], "caution": "Some of these results are doubtful; see the notes after them.", "structure": {"cell": {"a": 3.09, "c": 13.902}, "sites": [["Ti", "2g", 0, 0, 0.3247], ["Ti", "2h", "1/3", "2/3", 0.1617], ["Zn", "1a", 0, 0, 0], ["In", "1d", "1/3", "2/3", 0.5], ["C", "2i", "2/3", "1/3", 0.2441]], "relaxed_in": "r²SCAN", "starting_structure": "a calculated one from the Open Quantum Materials Database"}, "values": {"sites": {"Ti1": {"Vzz_1e21_V_per_m2": 2.81, "asymmetry": 0.0, "isotope": "49Ti", "quadrupole_coupling_size_MHz": 16.8, "highest_NQR_line_MHz": 3.6}, "Ti2": {"Vzz_1e21_V_per_m2": 2.64, "asymmetry": 0.0, "isotope": "49Ti", "quadrupole_coupling_size_MHz": 15.8, "highest_NQR_line_MHz": 3.38}, "Zn": {"Vzz_1e21_V_per_m2": -11.2, "asymmetry": 0.0, "isotope": "67Zn", "quadrupole_coupling_size_MHz": 33.1, "highest_NQR_line_MHz": 9.92}, "In": {"Vzz_1e21_V_per_m2": -23.2, "asymmetry": 0.0, "Vzz_axis": "along c", "isotope": "115In", "quadrupole_coupling_size_MHz": 433, "highest_NQR_line_MHz": 72.2}, "C": {"Vzz_1e21_V_per_m2": 0.22, "asymmetry": 0.0}}}, "ground_state": {"method": "r²SCAN", "program": "dft", "energy_above_hull_meV_per_atom": 39, "magnetic_order": "none"}, "notes_on_the_results": {"notes": ["By Löwdin's projections, In's p orbital along the axis of Vzz holds 1.09 electrons, and the two across it 0.67 each on average. These counts move charge from anions to cations, so they compare only between sites with like neighbours, and to about 0.03 electron. In our tests such counts followed large changes of a gradient, but not always those of about 10%.", "At Ti1, Ti2, Zn and C, a coarser mesh of k-points may change the gradient by up to a quarter, or by 0.04 × 10²¹ V/m² where it is small."]}, "run_times": {"this_property": ["r²SCAN single point with electric field gradients (8 atoms, 4,056 k-points): 19 s on 16 vCPUs (AMD EPYC).", "r²SCAN single point with electric field gradients (8 atoms, 2,205 k-points): 33 s on 4 vCPUs (AMD EPYC).", "r²SCAN single point (8 atoms, 1,024 k-points): 30 s on 4 vCPUs (AMD EPYC).", "Together these used 9.3 vCPU-minutes."]}}